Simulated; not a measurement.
{"formula": "TlAuI2Br6", "space_group": "P-1", "property": "Bader charges", "method": {"name": "r²SCAN+rVV10, with Bader's analysis of the density", "program": "our DFT code", "known_error": "In our tests on over 100 crystals, our DFT code's and VASP's mean charges of an element differed by 0.01 e in the median, and by about 0.3 e at most, in perchlorates, where our DFT code's match a calculation with all the electrons."}, "notes": ["Sites are numbered by element in the order of the structure's list, and are given only where an element's atoms differ by 0.05 e or more.", "A Bader charge is not an oxidation state: in a salt it's usually smaller, and in an alloy it also counts how the atoms share the space.", "Our own script averages the atoms' charges, and gives any maximum of the density on a bond between two like atoms of a non-metal or metalloid to those atoms.", "The values leave out spin–orbit coupling.", "The remaining notes are on the crystal's structure and ground state.", "With spin–orbit coupling a gap in r²SCAN+rVV10 is usually too narrow, so it needn't be nearer the real one than the gap without."], "caution": "The crystal's structure or ground state is in some doubt; see the notes after the results.", "values": {"mean_charges_e": {"Tl": 0.7, "Au": 0.54, "I": 0.22, "Br": -0.28}, "charges_of_unlike_sites_e": {"Br1": -0.17, "Br2": -0.31, "Br3": -0.36}, "mean_basin_volumes_Å3": {"Tl": 32.2, "Au": 23.7, "I": 42.1, "Br": 35.0}}, "structure": {"cell": {"a": 5.671, "b": 7.11, "c": 9.868, "alpha": 107.18, "beta": 98.3, "gamma": 105.86}, "sites": [["Tl", "1a", 0, 0, 0], ["Au", "1g", 0, 0.5, 0.5], ["I", "2i", 0.3036, 0.7353, 0.1697], ["Br", "2i", 0.18, 0.8149, 0.4434], ["Br", "2i", 0.222, 0.3, 0.3522], ["Br", "2i", 0.3932, 0.6963, 0.9112]], "relaxed_in": "r²SCAN+rVV10", "starting_structure": "a calculated one from the Alexandria database"}, "ground_state": {"method": "r²SCAN+rVV10", "program": "our DFT code", "energy_above_hull_meV_per_atom": 46, "magnetic_order": "none"}, "notes_on_the_results": {"notes": ["The remaining notes are on the crystal's structure and ground state.", "In our tests on compounds of Rh, Ir, Pd, Pt or Au with oxygen or a halogen, so narrow a gap in r²SCAN+rVV10 was typically 45 to 65% narrower than HSE06's, which may itself be too wide."]}, "run_times": {"this_property": ["Our DFT code, r²SCAN+rVV10 single point with Bader charges (10 atoms, 120 k-points): 19 s on 16 vCPUs (Intel Xeon)."]}}